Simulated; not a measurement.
{"formula": "MnCl3F4", "space_group": "P-1", "property": "relaxed structure and formation energy", "method": {"name": "r²SCAN+rVV10", "program": "dft", "known_error": "On crystals of molecules or chains in our tests, it missed measured formation enthalpies by 0.07 eV per atom and volumes by 3% on average; but in 131 F-rich crystals, r²SCAN+rVV10, mostly without a U, made every volume smaller than the measured one, by 6% on average. Its competing phases and elements may have used any of our builds. Put on one zero, their energies agreed within 0.13 meV per atom in nine of ten, but about one magnetic run in fifty ended in another state."}, "notes": ["A learned potential took the relaxation's first steps, and DFT finished it. No distortion of lower symmetry was looked for, except any that an order of spins or orbitals brings, so the crystal may be unstable against one.", "The hull is built from a list of measured and predicted phases of these elements, in the same method. Most of those were relaxed by a learned potential and then loosely by DFT, which in a few left the potential's cell as it was.", "In our tests the cohesive energies of 22 transition metals missed by 0.4 eV per atom on average, and a compound carries its elements' errors in proportion.", "The states at the Fermi level are averaged over about 0.1 eV.", "A label such as Cl1 counts that element's sites, in the structure's order.", "Without a U, r²SCAN+rVV10 can turn an insulating oxide or halide with moments into a metal.", "r²SCAN+rVV10 can give a metal moments that are too large, or that the real one lacks, and can choose the wrong order."], "caution": "Some of these results are doubtful; see the notes after them.", "structure": {"cell": {"a": 3.768, "b": 8.927, "c": 9.462, "alpha": 113.82, "beta": 93.2, "gamma": 89.15}, "sites": [["Mn", "2i", 0.0158, 0.1064, 0.1702], ["Cl", "2i", 0.5743, 0.6186, 0.3967], ["Cl", "2i", 0.6195, 0.1884, 0.6328], ["Cl", "2i", 0.6063, 0.5985, -0.0042], ["F", "2i", -0.0055, 0.1203, -0.0276], ["F", "2i", 0.0412, 1.0587, 0.3306], ["F", "2i", 0.0198, 0.3165, 0.2704], ["F", "2i", 0.485, 0.9006, 0.8401]], "relaxed_in": "r²SCAN+rVV10", "before_relaxation": {"source": "a calculated one from the Alexandria database", "space_group": "P-1", "cell": {"a": 3.915, "b": 9.025, "c": 9.947, "alpha": 96.34, "beta": 93.85, "gamma": 92.25}, "sites": [["Mn", "2i", 0.0253, 0.0028, 0.1559], ["Cl", "2i", 0.392, 0.4057, 0.3251], ["Cl", "2i", 0.4096, 0.3874, 0.6507], ["Cl", "2i", 0.4124, 0.6014, 0.005], ["F", "2i", 0.0095, 0.1372, 0.0119], ["F", "2i", 0.0291, 0.8559, 0.2624], ["F", "2i", 0.0618, 0.1552, 0.2903], ["F", "2i", 0.4758, 0.9964, 0.8512]]}}, "values": {"formation_energy_eV_per_atom": -1.681, "energy_above_hull_meV_per_atom": 28, "cohesive_energy_eV_per_atom": 3.05, "band_gap_eV": 0.0, "states_at_fermi_level_per_eV_per_atom": 0.3, "unenhanced_sommerfeld_coefficient_mJ_per_K2_per_mol_of_atoms": 0.71, "density_g_per_cm3": 2.71, "volume_Å3_per_atom": 18.17, "magnetic_order": "antiferromagnetic", "kind_of_order_is_decided_in_this_method": true, "net_moment_μB_per_formula_unit": 0.0, "dimensions_of_bonding": 1, "is_polar": false, "nearest_neighbours_Å": {"Mn–F": 1.73, "Cl–Cl": 1.98}, "neighbours": {"Mn": "6 F at 1.73 to 1.93 Å [MnF₆ octahedron, uneven bonds, angles 77 to 97°]", "Cl1, Cl2 and Cl3": "1 Cl at 1.98 Å", "F1": "2 Mn at 1.92 and 1.93 Å (103° apart)", "F2 and F3": "1 Mn at 1.73 Å", "F4": "2 Mn at 1.88 and 1.89 Å (174° apart)"}, "shortest_distances_of_other_pairs_Å": {"Mn–Mn": 3.0}, "lowest_mixture_of_other_formulas": [{"formula": "MnF4", "space_group": "I4_1/a", "share_of_atoms": 0.625, "formation_energy_eV_per_atom": -2.61, "structure_is_from": "the Materials Project"}, {"formula": "Cl2", "space_group": "Cmce", "share_of_atoms": 0.375, "formation_energy_eV_per_atom": -0.207, "structure_is_from": "the Materials Project"}], "energy_above_that_mixture_meV_per_atom": 28}, "notes_on_the_results": {"notes": ["The crystal's relaxation moved far from the starting structure.", "Through its 6 F, Mn shares an edge with 1 Mn, and corners with 2 Mn (Mn–F–Mn 174°). That count leaves out Cl.", "The strongest bonds, judged by their lengths, form chains and separate Cl₂ groups, and the shortest contact between those is Cl–F at 2.67 Å.", "The formation energy is relative to antiferromagnetic δ-Mn (lower in r²SCAN+rVV10 than its usual form), Cl₂ molecules and F₂ molecules."]}, "run_times": {"relaxation_and_ground_state": ["The learned potential PET-OMat, first guess at the structure, which DFT may not use (16 atoms): 13 s on 4 vCPUs (AMD EPYC).", "r²SCAN+rVV10 single point, 50 runs: from 6 s (16 atoms, 72 k-points, light settings) to 41 s (16 atoms, 64 k-points, spin-polarised, light settings) on 16 vCPUs, summing to 12 min.", "r²SCAN+rVV10 relaxation, 11 runs (spin-polarised): from 18 s (16 atoms, 120 k-points, 2 steps) to 9.2 min (16 atoms, 320 k-points, 24 steps) on 16 vCPUs, summing to 29 min.", "r²SCAN+rVV10 single point with band energies (32 atoms, 160 k-points, bands at 244 k-points, spin-polarised): 1.9 min on 16 vCPUs (AMD EPYC).", "Together these used 12 vCPU-hours."]}}